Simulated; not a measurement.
{"material": "amorphous Si₂₂Zr₁₈Zn₆Te₅₄ oxide", "family": "optical oxide films and glasses", "design": {"base": "Te", "second": "Si", "second_percent": 22, "third": "Zr", "third_percent": 18, "fourth": "Zn", "fourth_percent": 6}, "nominal_atomic_percent": {"O": 65.99, "Si": 7.48, "Te": 18.37, "Zn": 2.04, "Zr": 6.12}, "method": "One cell of this glass, which learned potentials quenched from the melt and DFT then relaxed. One cell's values scatter about the glass's. Springs kept the hot anions from pairing. So fast a quench leaves more disorder than a real glass has, and the composition may really crystallise or unmix. VASP then calculated the cells in r²SCAN+rVV10 at one k-point, without spin. A cell counts as relaxed if no force is over 0.15 eV/Å. A learned potential proposes how the ions follow a strain or a field, and directions in which it slides are pinned. That can leave one cell's modulus a fifth too high. The moduli are Voigt's averages, an upper bound. Neighbours are counted within 1.32 times the cation's usual distance to its three nearest anions, and their means are over the cations. The mean bond length averages each kind of bond's median. The formation energy is from the elements' crystals and molecules, whose runs had their own cutoff and k-meshes, with no correction. The electrons' responses are plain r²SCAN's. The spectrum is of independent electrons on a finer mesh, with the empty bands raised by HSE06's shift. Tauc's line is fitted where α is 30,000 to 200,000 per cm, and no gap is given where it ends well below the cells' lowest transitions. The index is at 633 nm, from ε∞ in a finite field, with that spectrum's dispersion.", "check_against_measurements": {"summary": "Against measurements on dense films and bulk glasses of oxides and oxynitrides, this method's mean error, and its root-mean-square error in a change, were: density 1% low and 5% (45 cases); Young's modulus 18% low and 21% (29 cases); index 1% high and 3% (34 cases); dielectric constant κ 3% low and 37% (76 cases); Tauc gap 13% low and 23% (31 cases, and 1 with no value). Over amorphous materials of all sorts, they were 1% high and 2% for 50 bond lengths, and 1% high and 13% for 53 coordination numbers. No formation energy or thermal conductivity was compared.", "properties": {"density": {"bar": "met", "least_change_taken_as_resolved": "12%"}, "Young's modulus": {"bar": "missed, with an error in a change of 21% (23% among films), against a bar of 11% and 64% for predicting no change", "least_change_taken_as_resolved": "26%"}, "refractive index": {"bar": "missed, with an error in a change of 4.1% among films, against a bar of 3.5% and 19% for predicting no change", "least_change_taken_as_resolved": "7%"}, "dielectric constant κ": {"bar": "missed, with an error in a change of 37% (45% among films), against a bar of 15% and 90% for predicting no change", "least_change_taken_as_resolved": "57%"}, "Tauc gap": {"bar": "missed, with an error in a change of 23%, against a bar of 9% and 39% for predicting no change", "least_change_taken_as_resolved": "26%"}, "mean bond length": {"bar": "missed, with an error in a change of 2.7% among films, against a bar of 2% and 22% for predicting no change", "least_change_taken_as_resolved": "4%"}, "mean coordination number": {"bar": "missed, with an error in a change of 13% (15% among films), against a bar of 10% and 69% for predicting no change", "least_change_taken_as_resolved": "17%"}}}, "atoms_in_the_cell": {"O": 66, "Si": 8, "Te": 18, "Zn": 2, "Zr": 6}, "density_g_per_cm3": 4.547, "youngs_modulus_gpa": 51.506, "mean_coordination": 4.412, "mean_bond_length_angstrom": 1.931, "formation_energy_ev_per_atom": -2.008, "static_dielectric_constant": 13.454, "refractive_index": 1.943, "tauc_gap_ev": 3.931, "bulk_modulus_gpa": 30.949, "shear_modulus_gpa": 21.064, "electronic_dielectric_constant": 3.612, "hse06_gap_between_levels_at_gamma_ev": 3.605, "failures": [], "structure_from_the_learned_potential": {"cubic_cell_side_angstrom": 11.445, "positions_angstrom": {"O": [[4.338, 6.509, 2.674], [2.243, 8.884, 4.035], [6.64, 2.391, 0.446], [2.049, 2.658, 0.673], [8.494, 8.969, 5.676], [11.087, 7.383, 8.971], [3.683, 8.342, 7.904], [1.974, 1.785, 6.956], [9.043, 0.095, 4.066], [0.048, 3.608, 7.736], [6.268, 10.157, 9.036], [9.693, 11.406, 8.928], [4.408, 3.338, 10.898], [4.12, 2.89, 7.684], [9.035, 2.615, 5.056], [8.823, 2.513, 7.898], [10.672, 10.97, 2.07], [2.623, 1.476, 9.527], [4.39, 9.919, 2.496], [11.02, 9.692, 10.645], [6.633, 2.891, 3.911], [10.74, 2.0, 3.162], [8.732, 1.703, 10.528], [5.59, 7.692, 9.751], [8.63, 1.247, 1.758], [2.158, 4.412, 6.496], [1.539, 9.239, 8.962], [10.234, 6.793, 5.407], [1.229, 7.656, 6.862], [11.126, 0.652, 6.279], [5.796, 5.607, 0.331], [2.113, 10.551, 6.218], [4.23, 3.903, 4.886], [1.756, 11.112, 2.909], [6.563, 4.026, 6.48], [6.152, 1.38, 6.441], [8.396, 0.249, 6.599], [2.298, 4.338, 2.739], [8.326, 5.045, 4.315], [7.167, 6.705, 5.948], [9.038, 3.648, 0.875], [3.577, 5.143, 8.882], [11.007, 9.624, 7.339], [6.338, 5.804, 8.356], [9.094, 7.871, 10.959], [4.212, 1.137, 1.687], [8.124, 10.512, 10.99], [0.192, 1.243, 10.58], [6.16, 0.217, 3.641], [11.112, 4.096, 5.209], [4.158, 6.134, 6.249], [10.58, 5.719, 0.013], [11.062, 9.632, 4.408], [3.781, 10.143, 9.937], [6.477, 3.041, 9.272], [7.953, 8.056, 8.564], [4.293, 0.08, 7.81], [3.063, 5.291, 0.555], [5.299, 0.862, 10.223], [8.414, 4.98, 10.155], [8.296, 6.042, 1.301], [4.413, 9.197, 5.25], [6.544, 8.298, 0.855], [2.387, 6.172, 4.566], [2.976, 7.637, 10.461], [9.31, 5.088, 7.265]], "Si": [[3.225, 5.035, 5.434], [3.073, 8.791, 9.335], [0.457, 8.461, 8.016], [4.951, 11.05, 9.24], [5.695, 2.422, 10.529], [9.068, 5.142, 0.166], [8.264, 2.271, 0.516], [9.828, 0.72, 2.774]], "Te": [[6.33, 4.589, 4.698], [8.047, 0.874, 8.471], [2.098, 3.365, 8.194], [9.936, 11.28, 10.909], [11.063, 5.399, 6.725], [1.934, 0.945, 11.159], [0.57, 9.668, 2.814], [5.556, 11.333, 1.859], [10.935, 7.666, 10.914], [2.516, 6.205, 2.467], [3.407, 10.445, 4.146], [8.513, 7.277, 4.766], [6.485, 6.633, 1.728], [4.267, 1.422, 6.467], [3.632, 3.521, 1.323], [9.873, 3.754, 3.751], [1.09, 0.052, 7.449], [6.286, 7.675, 7.814]], "Zn": [[10.351, 2.411, 6.623], [4.936, 4.7, 7.548]], "Zr": [[9.837, 10.395, 5.806], [7.351, 8.798, 10.428], [7.829, 4.349, 8.394], [7.417, 1.263, 4.863], [4.286, 6.103, 10.394], [3.046, 7.918, 6.009]]}}, "structure_relaxed_by_dft": {"cubic_cell_side_angstrom": 11.584, "positions_angstrom": {"O": [[4.484, 6.681, 2.695], [2.206, 9.032, 4.023], [6.735, 2.376, 0.39], [2.193, 2.815, 0.779], [8.695, 9.033, 5.635], [11.168, 7.464, 8.966], [3.679, 8.524, 7.993], [2.001, 1.799, 7.024], [9.096, 0.102, 4.119], [0.077, 3.548, 7.811], [6.258, 10.307, 9.263], [9.894, 11.563, 9.053], [4.468, 3.344, 11.056], [4.169, 2.93, 7.749], [9.135, 2.612, 5.153], [8.95, 2.477, 8.002], [10.693, 11.053, 2.12], [2.231, 1.732, 9.586], [4.438, 10.106, 2.567], [11.061, 9.714, 10.791], [6.716, 2.886, 4.048], [10.769, 1.99, 3.217], [8.852, 1.693, 10.635], [5.719, 7.724, 9.763], [8.714, 1.228, 1.732], [2.173, 4.444, 6.471], [1.474, 9.323, 9.04], [10.359, 6.811, 5.546], [1.233, 7.768, 6.893], [11.266, 0.648, 6.343], [5.869, 5.7, 0.361], [2.107, 10.7, 6.305], [4.366, 4.031, 5.007], [1.74, 11.215, 2.804], [6.65, 4.047, 6.565], [6.241, 1.361, 6.582], [8.527, 0.213, 6.713], [2.531, 4.475, 2.831], [8.453, 5.03, 4.408], [7.309, 6.81, 5.98], [9.099, 3.659, 0.857], [3.83, 5.328, 9.089], [11.112, 9.735, 7.378], [6.585, 5.872, 8.331], [9.141, 7.866, 10.917], [4.34, 1.238, 1.916], [8.276, 10.58, 11.055], [0.314, 1.098, 11.398], [6.251, 0.199, 3.775], [11.199, 4.105, 5.301], [4.183, 6.232, 6.419], [10.634, 5.724, 11.458], [11.248, 9.865, 4.457], [3.703, 10.345, 9.998], [6.533, 3.033, 9.354], [8.002, 8.271, 8.54], [4.318, 0.155, 7.95], [3.172, 5.413, 0.611], [5.235, 0.912, 10.353], [8.436, 4.94, 10.258], [8.395, 6.088, 1.234], [4.36, 9.352, 5.276], [6.629, 8.348, 0.741], [2.544, 6.31, 4.62], [3.026, 7.844, 10.58], [9.469, 5.055, 7.392]], "Si": [[3.305, 5.137, 5.535], [3.03, 8.963, 9.416], [0.425, 8.56, 8.042], [4.949, 11.211, 9.38], [5.753, 2.446, 10.639], [9.133, 5.136, 0.109], [8.364, 2.258, 0.48], [9.878, 0.705, 2.8]], "Te": [[6.417, 4.598, 4.788], [8.229, 0.839, 8.606], [2.058, 3.383, 8.213], [10.062, 11.316, 11.048], [11.182, 5.41, 6.788], [2.13, 1.135, 11.371], [0.523, 9.807, 2.813], [5.625, 11.525, 2.0], [10.974, 7.663, 10.917], [2.669, 6.339, 2.55], [3.356, 10.579, 4.155], [8.677, 7.314, 4.818], [6.625, 6.735, 1.701], [4.363, 1.452, 6.58], [3.792, 3.684, 1.346], [9.953, 3.752, 3.847], [1.092, 0.073, 7.508], [6.383, 7.698, 7.828]], "Zn": [[10.471, 2.394, 6.698], [5.033, 4.742, 7.723]], "Zr": [[9.968, 10.523, 5.847], [7.413, 8.895, 10.459], [7.925, 4.316, 8.474], [7.506, 1.252, 4.991], [4.35, 6.322, 10.587], [3.088, 8.042, 6.116]]}}, "run_times": ["melt and quench on the learned potential PET-MAD-S 1.6 (with VASP's single points, to correct its pressure), 6 runs (97 to 100 atoms): 4,126 to 6,686 s each on 4 vCPUs (AMD EPYC, Intel Xeon).", "r²SCAN+rVV10 relaxation in VASP, 6 runs (97 to 100 atoms): 839 to 2,145 s each on 16 vCPUs (AMD EPYC).", "r²SCAN response to a field in VASP, 4 runs (97 to 100 atoms): 1,372 to 2,965 s each on 16 vCPUs (AMD EPYC, Intel Xeon).", "r²SCAN+rVV10 force constants in VASP, 4 runs (97 to 100 atoms): 1,078 to 1,229 s each on 16 vCPUs (AMD EPYC, Intel Xeon).", "r²SCAN+rVV10 elastic constants in VASP, 5 runs (97 to 100 atoms): 2,184 to 2,516 s each on 16 vCPUs (AMD EPYC, Intel Xeon).", "HSE06 levels in VASP, 4 runs (97 to 100 atoms): 234 to 258 s each on 16 vCPUs (AMD EPYC).", "r²SCAN optical spectrum in VASP, 4 runs (97 to 100 atoms): 710 to 913 s each on 16 vCPUs (AMD EPYC, Intel Xeon).", "r²SCAN+rVV10 elastic constants in VASP, with no result: 1,677 s on 16 vCPUs (AMD EPYC)."]}